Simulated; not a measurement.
{"formula": "SrZrO3", "space_group": "Pnma", "property": "point defect", "of": {"defect": "interstitial O"}, "method": {"name": "r²SCAN supercell at one k-point, searched from several starting structures in PBEsol, relaxed in VASP, given its energies by single points in our DFT code, corrected for its size, and set against HSE06's band edges, with VASP's changes of energy in a larger supercell of 200 atoms", "program": "VASP 6.6.1 for the supercells' structures, with our DFT code for their energies, our DFT code for the band edges and the permittivity, and pydefect 0.10.1 for the correction", "known_error": "This sort of defect wasn't checked systematically, but donors' levels deeper than 0.1 eV were 0.4 eV from measured ones on average, and anion vacancies' 0.6 eV; formation energies were 0.5 eV off for Schottky and Frenkel pairs, nearly all in halides, and a like calculation of neutral oxygen vacancies was 0.8 eV off; those tests had no larger supercell. All those tests but the oxygen vacancies' had VASP's energies for the supercells, and not our DFT code's. The cells weren't relaxed again in our DFT code, which would usually change the energies only slightly. A capture's relaxation and emission peak are more sensitive to that."}, "notes": ["Charges from +2 to −2 were calculated, in a supercell of 80 atoms whose images lie 11.6 Å apart. There, at one mean-value k-point, away from Γ, VASP relaxed 33 defect structures with PBEsol, and then, with r²SCAN, the best at each charge that the defect held. A relaxation stops, often at its first step in the second functional, once it is predicted to gain under 4 meV more in the first or 8 meV in the second, and that gain is counted. One that runs out of steps may have up to 50 meV left. The size correction (after Kumagai and Oba) uses a static permittivity of 33 to 38 by axis.", "The remaining notes are on the crystal's structure and ground state.", "The gap in r²SCAN is typically 20 to 30% too narrow, by our tests."], "caution": "Some of these results are doubtful; see the notes after them.", "structure": {"cell": {"a": 5.839, "b": 8.209, "c": 5.794}, "sites": [["Sr", "4c", 0.0303, 0.25, 0.4933], ["Zr", "4a", 0, 0, 0], ["O", "4c", 0.4814, 0.25, 0.5744], ["O", "8d", 0.2147, 0.5393, 0.7145]], "relaxed_in": "r²SCAN", "starting_structure": "a measured one from the Crystallography Open Database"}, "values": {"host_band_gap_eV": 5.31, "stable_charges": [2, 1, 0, -2], "transition_levels": [{"charges": "+2/+1", "above_valence_band_eV": 0.36, "below_conduction_band_eV": 4.95}, {"charges": "+1/0", "above_valence_band_eV": 0.8, "below_conduction_band_eV": 4.51}, {"charges": "0/-2", "above_valence_band_eV": 2.71, "below_conduction_band_eV": 2.6}], "formation_energy_with_fermi_level_at_valence_band_top_eV": {"+2": 0.78, "+1": 1.14, "0": 1.94, "-1": 4.79, "-2": 7.36}, "formation_energy_with_fermi_level_in_mid_gap_eV": 1.94, "growth_for_these_energies": {"favours_the_defect": "most", "chemical_potentials_from_elements_at_0_K_eV": {"O": -1.1}, "in_equilibrium_with": ["O₂ gas at 1000 K and 1 bar"]}, "opposite_growth": {"chemical_potentials_from_elements_at_0_K_eV": {"O": -5.97}, "in_equilibrium_with": ["elemental Sr", "solid Zr₃O from the Materials Project"], "adds_to_formation_energy_eV": 4.88}, "unpaired_electrons": {"+2": 0, "+1": 1, "0": 0, "-2": 0}, "capture_of_a_carrier": {"charge_before": -1, "captures": "electron", "zero_phonon_line_eV": 2.74, "relaxation_energy_eV": null, "mean_phonon_energy_meV": null, "huang_rhys_factor": null, "classical_barrier_to_nonradiative_capture_eV": null, "emission_peak_if_radiative_eV": null, "emission_width_at_300_K_eV": null}}, "ground_state": {"method": "r²SCAN", "program": "our DFT code", "energy_above_hull_meV_per_atom": 0, "magnetic_order": "none"}, "notes_on_the_results": {"notes": ["Aligned by the mean electrostatic potential, HSE06's valence-band top lies 0.74 eV below r²SCAN's, and its conduction-band bottom 0.29 eV above r²SCAN's, whose gap is 4.28 eV with the supercell's settings. Unless it is said below, a deep level stays put while those edges move, so its depth changes by that edge's shift.", "The formation energies and levels are from single points in our DFT code with r²SCAN, at the same k-point, on the structures that VASP relaxed: the perfect cell's and the defect's at charges of +2, +1, 0, −1 and −2. The elements' energies are our DFT code's too, as the chemical potentials are. The structures, the spins, the orbitals that decide which states count, the changes in the larger supercell and the relaxation that follows a capture are VASP's. So are r²SCAN's own gap and band edges above, and the energy by which the perfect crystal traps a carrier, which therefore compares only roughly with the energies here.", "With r²SCAN, VASP also relaxed the states that are stable or nearly so in a larger supercell, of 200 atoms whose images lie 15.4 Å apart, and corrected them likewise. That changed their energies by −0.03 eV at +2, +0.03 eV at +1, −0.04 eV at 0, −0.03 eV at −1 and 0.00 eV at −2. The results include those changes, while the structures, the relaxation that follows a capture and any other state's energy are the first cell's. Counting from the valence-band top, the first cell alone gave (+2/+1) at 0.30 eV; (+1/0) at 0.88 eV; (0/−2) at 2.69 eV.", "The level (0/−2) takes more than one electron at once (negative U), and there the charge −1 lies 0.14 eV higher.", "At a charge of −2, it has 2 Zr at 2.10 Å, 3 O at 2.34 to 2.49 Å and 2 Sr at 2.36 to 2.42 Å, and one O atom has moved 0.8 Å away from it. At a charge of 0, it has 1 O at 1.48 Å. At a charge of +1, with one unpaired electron and 55% of the atoms' spin on four O, it has 1 O at 1.47 Å. At a charge of +2, it has 2 O at 1.51 Å.", "From its element at 0 K, whatever else that would form, it costs 1.10 eV less.", "At a charge of −1 the defect can capture an electron from the conduction-band bottom, which frees 2.74 eV. The energy that the atoms then give to phonons is too sensitive to the small forces that were left on the initial structure, so it isn't given, and nor is what follows from it. Any error in HSE06's gap passes into these energies. This capture is at the level (−1/−2), 2.57 eV above the valence-band top and 2.74 eV below the conduction-band bottom. That isn't among the levels above, since the state at a charge of −1 misses being stable by 0.14 eV where it comes nearest. In that state, with one unpaired electron and 91% of the atoms' spin on two O, it has 1 O at 2.00 Å, 2 Zr at 2.14 Å and 1 Sr at 2.41 Å, and one O atom has moved 0.8 Å away from it.", "O₂ is taken as no richer than at 1000 K and 1 bar, and all else is at 0 K. With the Fermi level less than 1.63 eV below the conduction-band bottom its energy is below zero, so it would form until it had pushed the Fermi level back.", "The level (+2/+1) lies inside r²SCAN's own valence band, and would leave the gap if it moved with that edge to HSE06's. By this method, the last hole at a charge of +2 is bound hardly more deeply, if at all, than one that traps itself in the perfect crystal, which gains 0.58 eV with its self-interaction avoided. So it may belong or pass to the host, and that charge may not be stable. Each charge's spin was chosen at a k-point that splits degenerate levels, and in PBEsol unless another came close there, so a higher one may be the true one. Only its likeliest places were calculated, so a lower one may have been missed. Only the nearest neighbours are listed, so longer bonds may be left out. HSE06 often makes so wide a gap too narrow, by a few tenths of an eV or, in the widest, by over 2 eV, so levels may lie further from one edge or both than is given, and one just inside the true gap may be missed. The edges' error also passes into the formation energies of charged states, and of those with a shallow or localised carrier."]}, "run_times": {"this_property": ["Our DFT code, r²SCAN single point, 7 runs: from 6 s (20 atoms, 36 k-points) to 74 s (81 atoms, 1 k-point, spin-polarised, charged cell) on 4 vCPUs (Intel Xeon), summing to 5.2 min.", "Our DFT code, HSE06 single point with band energies (20 atoms, 24 k-points, bands at 7 k-points): 3.4 min on 16 vCPUs (Intel Xeon).", "Our DFT code, r²SCAN single point with band energies (20 atoms, 64 k-points, bands at 4 k-points): 8 s on 4 vCPUs (AMD EPYC 9R45).", "Our DFT code, r²SCAN DFPT Γ-point phonons, permittivity and Born charges with their ground state (20 atoms, 36 k-points, further k-points of its own for the field's response): 36 s on 16 vCPUs (Intel Xeon).", "pydefect, finite-size charge corrections, 33 runs: 2 to 3 s each on 4 vCPUs, summing to 81 s.", "Its runs, timed or not, include those on the perfect crystal, and any on an element, but not those behind its hull of competing phases."]}}